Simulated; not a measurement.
{"formula": "Ta2Co3Au2", "space_group": "R-3m", "property": "relaxed structure and formation energy", "method": {"name": "r²SCAN", "program": "our DFT code", "known_error": "On magnetic metals in our tests, it missed measured formation enthalpies by 0.08 eV per atom and volumes by 2% on average. Its competing phases and elements may have used any of our builds. Put on one zero, their energies agreed within 0.13 meV per atom in nine of ten, but about one magnetic run in fifty ended in another state."}, "notes": ["A learned potential took the relaxation's first steps, and DFT finished it. No distortion of lower symmetry was looked for, except any that an order of spins or orbitals brings, so the crystal may be unstable against one.", "The values with spin–orbit coupling rest on a further run, with no atom moved and the spins started along c. All the others leave it out. In our tests on six compounds, our DFT code and VASP differed by 0.01 eV per atom on average in the coupling's effect on the formation energy.", "The hull is built from a list of measured and predicted phases of these elements, in the same method. Most of those were relaxed by a learned potential and then loosely by DFT, which in a few left the potential's cell as it was.", "In our tests the cohesive energies of 22 transition metals missed by 0.4 eV per atom on average, and a compound carries its elements' errors in proportion.", "The states at the Fermi level are averaged over about 0.1 eV.", "A label such as Co1 counts that element's sites, in the structure's order.", "The formation energy is relative to bcc Ta, ferromagnetic fcc Co (lower in r²SCAN than its usual form) and fcc Au.", "Our list of phases has no other structure of this formula, so none was compared.", "r²SCAN puts the magnetic metals Cr, Fe and Co too low in energy beside many of their compounds, so one that has been made can seem unstable, most of all where that element is among its competing phases. In our tests, the formation energies of CoSb, Co₂P, Zr₂Co, HfCo₂, FeGe, FeSi and Cr₃Si lay about 0.1 to 0.2 eV per atom above measured ones, but those of Pt's alloys with Cr or Fe (CrPt₃, FePt, FePt₃ and Fe₃Pt) lay about as far below.", "r²SCAN can give a metal moments that are too large, or that the real one lacks, and can choose the wrong order."], "caution": "Some of these results are doubtful; see the notes after them.", "values": {"formation_energy_eV_per_atom": -0.055, "energy_above_hull_meV_per_atom": 63, "cohesive_energy_eV_per_atom": 5.33, "band_gap_eV": 0.0, "states_at_fermi_level_per_eV_per_atom": 0.47, "unenhanced_sommerfeld_coefficient_mJ_per_K2_per_mol_of_atoms": 1.12, "density_g_per_cm3": 14.71, "volume_Å3_per_atom": 15.04, "magnetic_order": "ferrimagnetic", "kind_of_order_is_decided_in_this_method": false, "net_moment_μB_per_formula_unit": 1.82, "formation_energy_with_spin_orbit_eV_per_atom": -0.074, "band_gap_with_spin_orbit_eV": 0.0, "states_at_fermi_level_with_spin_orbit_per_eV_per_atom": 0.44, "dimensions_of_bonding": 3, "is_polar": false, "nearest_neighbours_Å": {"Ta–Co": 2.45, "Co–Au": 2.6}, "neighbours": {"Ta": "7 Co (1 at 2.45, 3 at 2.50 and 3 at 2.67 Å), 3 Au at 2.93 Å and 3 Ta at 3.20 Å", "Co1": "2 Au at 2.60 Å, 6 Ta at 2.67 Å and 6 Co at 2.85 Å", "Co2": "4 Ta (1 at 2.45 and 3 at 2.50 Å), 4 Au (1 at 2.63 and 3 at 2.73 Å) and 3 Co at 2.85 Å", "Au": "5 Co (1 at 2.60, 1 at 2.63 and 3 at 2.73 Å), 3 Au at 2.86 Å and 3 Ta at 2.93 Å"}, "lowest_mixture_of_other_formulas": [{"formula": "TaCo", "space_group": "Pm-3m", "share_of_atoms": 0.571, "formation_energy_eV_per_atom": -0.207, "structure_is_from": "the Materials Project"}, {"formula": "Au", "share_of_atoms": 0.286}, {"formula": "Co", "share_of_atoms": 0.143}], "energy_above_that_mixture_meV_per_atom": 63}, "structure": {"cell": {"a": 4.274, "c": 19.97}, "sites": [["Ta", "6c", 0, 0, 0.3844], ["Co", "3a", 0, 0, 0], ["Co", "6c", 0, 0, 0.2618], ["Au", "6c", 0, 0, 0.1303]], "relaxed_in": "r²SCAN", "before_relaxation": {"source": "a calculated one from the Alexandria database", "space_group": "R-3m", "cell": {"a": 4.27, "c": 20.28}, "sites": [["Ta", "6c", 0, 0, 0.3846], ["Co", "3a", 0, 0, 0], ["Co", "6c", 0, 0, 0.2643], ["Au", "6c", 0, 0, 0.1301]]}}, "notes_on_the_results": {"notes": ["The magnetic order is undecided, since most of the net moment is that of Co spins, alone or in chains or layers, on which the other spins' couplings largely cancel, and no order was obtained that differs only in that these alternate.", "In its magnetic order, a distortion shifts atoms by up to 0.02 Å, which is averaged out in the structure that is given."]}, "run_times": {"relaxation_and_ground_state": ["The learned potential PET-OMat, first guess at the structure, which DFT may not use (7 atoms): 7 s on 4 vCPUs (Intel Xeon).", "Our DFT code, r²SCAN single point, 10 runs (7 atoms): from 8 s (500 k-points, light settings) to 42 s (864 k-points, spin-polarised) on 4 vCPUs (AMD EPYC), summing to 3.4 min.", "Our DFT code, r²SCAN single point, 7 runs (14 atoms, spin-polarised, light settings): from 12 s to 24 s (both of those: 256 k-points) on 16 vCPUs (AMD EPYC), summing to 2.1 min.", "Our DFT code, r²SCAN relaxation, 4 runs (spin-polarised): from 13 s (7 atoms, 392 k-points, 5 steps) to 25 s (14 atoms, 196 k-points, 5 steps) on 16 vCPUs (AMD EPYC), summing to 69 s.", "Our DFT code, r²SCAN single point (7 atoms, 108 k-points, spin-polarised): 34 s on 4 vCPUs (AMD EPYC).", "Our DFT code, r²SCAN single point with band energies (7 atoms, 864 k-points, bands at 213 k-points, spin-polarised): 25 s on 16 vCPUs (AMD EPYC).", "Our DFT code, r²SCAN single point with density of states (7 atoms, 196 k-points, 1,568-point k-mesh for the density of states, spin-polarised): 15 s on 16 vCPUs (AMD EPYC).", "Our DFT code, r²SCAN+SOC single point with density of states (7 atoms, 196 k-points, 1,568-point k-mesh for the density of states): 41 s on 16 vCPUs (AMD EPYC).", "Together these used 91 vCPU-minutes."]}}